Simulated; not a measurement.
{"series": "Hf0.5Zr0.5O2 with n Ge on cation sites and 2 uncompensated anion vacancies, in a cell of 32 formula units, stress-free", "what_changes": "the number n", "about": "These values are gathered from the members' own records, and the series may have further members that aren't given here. A pair of members is compared in the methods that have both. The methods disagree on it if two put it in opposite orders, each by more than any stated margin, and it's otherwise too close to tell if one is within that margin. Signs are counted likewise. A percentage is null where the mean size is within the margin. Agreement between methods doesn't show that they're right.", "quantities": [{"quantity": "the monoclinic (P2₁/c) phase's energy over the polar phase's, in meV per formula unit", "methods_and_checks": ["DFT, from structures that the learned potential PET-MAD proposed. Each semilocal functional has its own relaxations, and any other method is a single point on those of r²SCAN+rVV10. The nearest checks against measurements follow, for r²SCAN+rVV10. The tetragonal phase's energy over the monoclinic's at 0 K, against the heats of that change in hot HfO2 and ZrO2: 28% too high on 2 values (mark 30%); the change is 98% off. This missed our marks. Whether the dopants with which one lab found a high remanent polarisation (Y, La, Sr, Ba, Nd, Sm and Er) favour polar over monoclinic HfO2, at 6.25%, more than those with a low one (Al, Ga, In, Mg, Co and Ni): 42 of 42 pairs go the right way. This met our marks. The order within either group wasn't tested. Which way HfO2's phases move with more Y, Sr, Ba, Mg or Ce, against experiment: 5 of 6 go the right way. This met our marks. The wrong one is Mg's."], "members": [{"member": "n = 0 (Hf16Zr16O62)", "r²SCAN+rVV10": -28.8, "r²SCAN": -44.8, "PBEsol": -42.8, "LDA": -31.5, "HSE06": -53.4}, {"member": "n = 1 (Zr16Hf15GeO62)", "r²SCAN+rVV10": -39.0, "r²SCAN": -55.1, "PBEsol": -54.5, "LDA": -43.5, "HSE06": -65.9}, {"member": "n = 2 (Hf15Zr15Ge2O62)", "r²SCAN+rVV10": -16.7, "r²SCAN": -31.6, "PBEsol": -33.1, "LDA": -24.8, "HSE06": -43.9}], "agreement": {"margin": 2.0, "all methods": {"on_each_member's_sign": {"agree": 3, "disagree": 0}, "on_each_pair's_order": {"agree": 3, "disagree": 0}}, "r²SCAN against r²SCAN+rVV10": {"on_each_member's_sign": {"agree": 3, "disagree": 0}, "on_each_pair's_order": {"agree": 3, "disagree": 0}, "mean_difference": -15.7, "mean_absolute_difference_as_percent_of_the_mean_size": 55.6, "mean_absolute_difference_in_changes_between_members_as_percent_of_their_mean_size": 5.4}, "PBEsol against r²SCAN+rVV10": {"on_each_member's_sign": {"agree": 3, "disagree": 0}, "on_each_pair's_order": {"agree": 3, "disagree": 0}, "mean_difference": -15.3, "mean_absolute_difference_as_percent_of_the_mean_size": 54.3, "mean_absolute_difference_in_changes_between_members_as_percent_of_their_mean_size": 10.8}, "LDA against r²SCAN+rVV10": {"on_each_member's_sign": {"agree": 3, "disagree": 0}, "on_each_pair's_order": {"agree": 3, "disagree": 0}, "mean_difference": -5.1, "mean_absolute_difference_as_percent_of_the_mean_size": 18.1, "mean_absolute_difference_in_changes_between_members_as_percent_of_their_mean_size": 24.2}, "HSE06 against r²SCAN+rVV10": {"on_each_member's_sign": {"agree": 3, "disagree": 0}, "on_each_pair's_order": {"agree": 3, "disagree": 0}, "mean_difference": -26.2, "mean_absolute_difference_as_percent_of_the_mean_size": 93.1, "mean_absolute_difference_in_changes_between_members_as_percent_of_their_mean_size": 11.7}}}, {"quantity": "the tetragonal (P4₂/nmc) phase's energy over the polar phase's, in meV per formula unit", "methods_and_checks": ["DFT, from structures that the learned potential PET-MAD proposed. Each semilocal functional has its own relaxations, and any other method is a single point on those of r²SCAN+rVV10. The nearest checks against measurements follow, for r²SCAN+rVV10. The tetragonal phase's energy over the monoclinic's at 0 K, against the heats of that change in hot HfO2 and ZrO2: 28% too high on 2 values (mark 30%); the change is 98% off. This missed our marks. Whether the dopants with which one lab found a high remanent polarisation (Y, La, Sr, Ba, Nd, Sm and Er) favour polar over monoclinic HfO2, at 6.25%, more than those with a low one (Al, Ga, In, Mg, Co and Ni): 42 of 42 pairs go the right way. This met our marks. The order within either group wasn't tested. Which way HfO2's phases move with more Y, Sr, Ba, Mg or Ce, against experiment: 5 of 6 go the right way. This met our marks. The wrong one is Mg's."], "members": [{"member": "n = 0 (Hf16Zr16O62)", "r²SCAN+rVV10": 43.5, "r²SCAN": 46.0, "PBEsol": 42.9, "LDA": 30.7, "HSE06": 44.2}, {"member": "n = 1 (Zr16Hf15GeO62)", "r²SCAN+rVV10": 25.3, "r²SCAN": 28.2, "PBEsol": 23.7, "LDA": 9.6, "HSE06": 28.7}, {"member": "n = 2 (Hf15Zr15Ge2O62)", "note": "Its own record lists a doubt. Of the Hf and Zr that could have eight bonds in the tetragonal cell, fewer keep them in r²SCAN (49%) than in r²SCAN+rVV10 (80%). So that cell has distorted there, and part of the difference between the functionals is one of structure.", "r²SCAN+rVV10": 6.4, "PBEsol": 9.5, "LDA": -4.6, "HSE06": 10.4}]}, {"quantity": "the polar phase's gap, in eV", "methods_and_checks": ["DFT, from structures that the learned potential PET-MAD proposed. Each semilocal functional has its own relaxations, and any other method is a single point on those of r²SCAN+rVV10. The gap counts a defect's level. The nearest checks against measurements follow. The HSE06 gap, against a film of Hf0.5Zr0.5O2: 6% too high on 1 value (mark 10%). This met our marks."], "members": [{"member": "n = 0 (Hf16Zr16O62)", "r²SCAN+rVV10": 1.73, "r²SCAN": 1.72, "PBEsol": 1.41, "LDA": 1.38, "HSE06": 2.36}, {"member": "n = 1 (Zr16Hf15GeO62)", "r²SCAN+rVV10": 2.22, "r²SCAN": 2.19, "PBEsol": 1.89, "LDA": 1.87, "HSE06": 2.76}, {"member": "n = 2 (Hf15Zr15Ge2O62)", "r²SCAN+rVV10": 2.94, "r²SCAN": 3.06, "PBEsol": 2.61, "LDA": 2.41, "HSE06": 3.68}], "agreement": {"margin": 0.03, "all methods": {"on_each_member's_sign": {"agree": 3, "disagree": 0}, "on_each_pair's_order": {"agree": 3, "disagree": 0}}, "r²SCAN against r²SCAN+rVV10": {"on_each_member's_sign": {"agree": 3, "disagree": 0}, "on_each_pair's_order": {"agree": 3, "disagree": 0}, "mean_difference": 0.0267, "mean_absolute_difference_as_percent_of_the_mean_size": 2.3, "mean_absolute_difference_in_changes_between_members_as_percent_of_their_mean_size": 12.4}, "PBEsol against r²SCAN+rVV10": {"on_each_member's_sign": {"agree": 3, "disagree": 0}, "on_each_pair's_order": {"agree": 3, "disagree": 0}, "mean_difference": -0.327, "mean_absolute_difference_as_percent_of_the_mean_size": 14.2, "mean_absolute_difference_in_changes_between_members_as_percent_of_their_mean_size": 0.8}, "LDA against r²SCAN+rVV10": {"on_each_member's_sign": {"agree": 3, "disagree": 0}, "on_each_pair's_order": {"agree": 3, "disagree": 0}, "mean_difference": -0.41, "mean_absolute_difference_as_percent_of_the_mean_size": 17.9, "mean_absolute_difference_in_changes_between_members_as_percent_of_their_mean_size": 14.9}, "HSE06 against r²SCAN+rVV10": {"on_each_member's_sign": {"agree": 3, "disagree": 0}, "on_each_pair's_order": {"agree": 3, "disagree": 0}, "mean_difference": 0.637, "mean_absolute_difference_as_percent_of_the_mean_size": 27.7, "mean_absolute_difference_in_changes_between_members_as_percent_of_their_mean_size": 16.5}}}, {"quantity": "the barrier to uniform reversal by the tetragonal structure, in meV per formula unit", "methods_and_checks": ["DFT, from structures that the learned potential PET-MAD proposed. Each semilocal functional has its own relaxations, and any other method is a single point on those of r²SCAN+rVV10. A barrier is its top over the starting state, so it leaves out the larger climb from any lower structure on the way. Barriers have no measured values. The nearest checks against measurements follow, for r²SCAN+rVV10. The steepest slope of a uniform reversal's energy against its polarisation, on the route where it's least, against the coercive fields along c of (111) HfO2 films with Ce, Y or Zr: 7.7 times as large on 5 values (mark 50%). This missed our marks. Films switch by nuclei and moving walls."], "members": [{"member": "n = 0 (Hf16Zr16O62)", "r²SCAN+rVV10": 64.3, "r²SCAN": 63.2, "PBEsol": 62.7, "LDA": 60.9, "HSE06": 60.2}, {"member": "n = 1 (Zr16Hf15GeO62)", "r²SCAN+rVV10": 45.1, "r²SCAN": 48.1, "PBEsol": 43.2, "LDA": 41.0, "HSE06": 43.8}, {"member": "n = 2 (Hf15Zr15Ge2O62)", "note": "No value, as the reversed state relaxed to a structure nearer to the tetragonal phase."}], "agreement": {"margin": 2.0, "all methods": {"on_each_member's_sign": {"agree": 2, "disagree": 0}, "on_each_pair's_order": {"agree": 1, "disagree": 0}}, "r²SCAN against r²SCAN+rVV10": {"on_each_member's_sign": {"agree": 2, "disagree": 0}, "on_each_pair's_order": {"agree": 1, "disagree": 0}, "mean_difference": 0.95, "mean_absolute_difference_as_percent_of_the_mean_size": 3.7, "mean_absolute_difference_in_changes_between_members_as_percent_of_their_mean_size": 21.4}, "PBEsol against r²SCAN+rVV10": {"on_each_member's_sign": {"agree": 2, "disagree": 0}, "on_each_pair's_order": {"agree": 1, "disagree": 0}, "mean_difference": -1.75, "mean_absolute_difference_as_percent_of_the_mean_size": 3.2, "mean_absolute_difference_in_changes_between_members_as_percent_of_their_mean_size": 1.6}, "LDA against r²SCAN+rVV10": {"on_each_member's_sign": {"agree": 2, "disagree": 0}, "on_each_pair's_order": {"agree": 1, "disagree": 0}, "mean_difference": -3.75, "mean_absolute_difference_as_percent_of_the_mean_size": 6.9, "mean_absolute_difference_in_changes_between_members_as_percent_of_their_mean_size": 3.6}, "HSE06 against r²SCAN+rVV10": {"on_each_member's_sign": {"agree": 2, "disagree": 0}, "on_each_pair's_order": {"agree": 1, "disagree": 0}, "mean_difference": -2.7, "mean_absolute_difference_as_percent_of_the_mean_size": 4.9, "mean_absolute_difference_in_changes_between_members_as_percent_of_their_mean_size": 14.6}}}, {"quantity": "the barrier to uniform reversal across the cation planes, in meV per formula unit", "methods_and_checks": ["DFT, from structures that the learned potential PET-MAD proposed. Each semilocal functional has its own relaxations, and any other method is a single point on those of r²SCAN+rVV10. A barrier is its top over the starting state, so it leaves out the larger climb from any lower structure on the way. Barriers have no measured values. The nearest checks against measurements follow, for r²SCAN+rVV10. The steepest slope of a uniform reversal's energy against its polarisation, on the route where it's least, against the coercive fields along c of (111) HfO2 films with Ce, Y or Zr: 7.7 times as large on 5 values (mark 50%). This missed our marks. Films switch by nuclei and moving walls."], "members": [{"member": "n = 0 (Hf16Zr16O62)", "r²SCAN+rVV10": 127.4, "r²SCAN": 143.7, "PBEsol": 129.4, "LDA": 119.3, "HSE06": 163.6}, {"member": "n = 1 (Zr16Hf15GeO62)", "r²SCAN+rVV10": 133.2, "r²SCAN": 147.7, "PBEsol": 135.9, "LDA": 128.7, "HSE06": 167.7}, {"member": "n = 2 (Hf15Zr15Ge2O62)", "r²SCAN+rVV10": 142.5, "r²SCAN": 152.9, "PBEsol": 140.8, "LDA": 135.4, "HSE06": 168.4}], "agreement": {"margin": 2.0, "all methods": {"on_each_member's_sign": {"agree": 3, "disagree": 0}, "on_each_pair's_order": {"agree": 2, "disagree": 0, "too_close_to_tell": 1}}, "r²SCAN against r²SCAN+rVV10": {"on_each_member's_sign": {"agree": 3, "disagree": 0}, "on_each_pair's_order": {"agree": 3, "disagree": 0}, "mean_difference": 13.7, "mean_absolute_difference_as_percent_of_the_mean_size": 10.2, "mean_absolute_difference_in_changes_between_members_as_percent_of_their_mean_size": 39.1}, "PBEsol against r²SCAN+rVV10": {"on_each_member's_sign": {"agree": 3, "disagree": 0}, "on_each_pair's_order": {"agree": 3, "disagree": 0}, "mean_difference": 1.0, "mean_absolute_difference_as_percent_of_the_mean_size": 1.6, "mean_absolute_difference_in_changes_between_members_as_percent_of_their_mean_size": 29.1}, "LDA against r²SCAN+rVV10": {"on_each_member's_sign": {"agree": 3, "disagree": 0}, "on_each_pair's_order": {"agree": 3, "disagree": 0}, "mean_difference": -6.57, "mean_absolute_difference_as_percent_of_the_mean_size": 4.9, "mean_absolute_difference_in_changes_between_members_as_percent_of_their_mean_size": 23.8}, "HSE06 against r²SCAN+rVV10": {"on_each_member's_sign": {"agree": 3, "disagree": 0}, "on_each_pair's_order": {"agree": 2, "disagree": 0, "too_close_to_tell": 1}, "mean_difference": 32.2, "mean_absolute_difference_as_percent_of_the_mean_size": 24.0, "mean_absolute_difference_in_changes_between_members_as_percent_of_their_mean_size": 68.2}}}, {"quantity": "the barrier on the lowest free path found, in meV per formula unit", "methods_and_checks": ["DFT, from structures that the learned potential PET-MAD proposed. Each semilocal functional has its own relaxations, and any other method is a single point on those of r²SCAN+rVV10. A barrier is its top over the starting state, so it leaves out the larger climb from any lower structure on the way. On a free path the rows of atoms needn't reverse in step, so its barrier depends on the cell's size. The main method is r²SCAN+rVV10. The other methods have only the saddle that is highest in the main one. Barriers have no measured values. The nearest checks against measurements follow, for r²SCAN+rVV10. The steepest slope of a uniform reversal's energy against its polarisation, on the route where it's least, against the coercive fields along c of (111) HfO2 films with Ce, Y or Zr: 7.7 times as large on 5 values (mark 50%). This missed our marks. Films switch by nuclei and moving walls."], "members": [{"member": "n = 0 (Hf16Zr16O62)", "r²SCAN+rVV10": 52.1, "r²SCAN": 57.3, "PBEsol": 51.2, "LDA": 49.8, "HSE06": 63.8}, {"member": "n = 1 (Zr16Hf15GeO62)", "note": "No value, for a reason that its own record gives."}, {"member": "n = 2 (Hf15Zr15Ge2O62)", "note": "Not every route had a reversed state to search towards. Its own record lists a doubt. In LDA no saddle was found near the free path's top, so it has no value there.", "r²SCAN+rVV10": 41.6, "r²SCAN": 47.2, "PBEsol": 41.4, "HSE06": 52.9}], "agreement": {"margin": 2.0, "all methods": {"on_each_member's_sign": {"agree": 2, "disagree": 0}, "on_each_pair's_order": {"agree": 1, "disagree": 0}}, "r²SCAN against r²SCAN+rVV10": {"on_each_member's_sign": {"agree": 2, "disagree": 0}, "on_each_pair's_order": {"agree": 1, "disagree": 0}, "mean_difference": 5.4, "mean_absolute_difference_as_percent_of_the_mean_size": 11.5, "mean_absolute_difference_in_changes_between_members_as_percent_of_their_mean_size": 3.8}, "PBEsol against r²SCAN+rVV10": {"on_each_member's_sign": {"agree": 2, "disagree": 0}, "on_each_pair's_order": {"agree": 1, "disagree": 0}, "mean_difference": -0.55, "mean_absolute_difference_as_percent_of_the_mean_size": 1.2, "mean_absolute_difference_in_changes_between_members_as_percent_of_their_mean_size": 6.7}, "HSE06 against r²SCAN+rVV10": {"on_each_member's_sign": {"agree": 2, "disagree": 0}, "on_each_pair's_order": {"agree": 1, "disagree": 0}, "mean_difference": 11.5, "mean_absolute_difference_as_percent_of_the_mean_size": 24.5, "mean_absolute_difference_in_changes_between_members_as_percent_of_their_mean_size": 3.8}}}, {"quantity": "the polarisation that reverses by the tetragonal structure, in μC/cm²", "methods_and_checks": ["DFT, from structures that the learned potential PET-MAD proposed. Each semilocal functional has its own relaxations, and any other method is a single point on those of r²SCAN+rVV10. The nearest checks against measurements follow, for r²SCAN+rVV10. The polarisation by the tetragonal route, against spontaneous ones inferred from Y-doped HfO2 films: 12% off on 3 values (mark 20%). This met our marks. That polarisation, against √3 times the remanent one of (111) HfO2 films with Ce, Y or Zr: 2.1 times as large on 5 values (mark 20%); the changes are 46% off; 2 of 2 go the right way. This missed our marks. A remanent value counts only the part of a film that is polar and switches."], "members": [{"member": "n = 0 (Hf16Zr16O62)", "r²SCAN+rVV10": 55.9, "r²SCAN": 53.8, "PBEsol": 56.5, "LDA": 59.1}, {"member": "n = 1 (Zr16Hf15GeO62)", "r²SCAN+rVV10": 47.9, "r²SCAN": 46.2, "PBEsol": 49.2, "LDA": 51.4}, {"member": "n = 2 (Hf15Zr15Ge2O62)", "note": "No value, as the reversed state relaxed to a structure nearer to the tetragonal phase."}], "agreement": {"margin": 0.3, "all methods": {"on_each_member's_sign": {"agree": 2, "disagree": 0}, "on_each_pair's_order": {"agree": 1, "disagree": 0}}, "r²SCAN against r²SCAN+rVV10": {"on_each_member's_sign": {"agree": 2, "disagree": 0}, "on_each_pair's_order": {"agree": 1, "disagree": 0}, "mean_difference": -1.9, "mean_absolute_difference_as_percent_of_the_mean_size": 3.7, "mean_absolute_difference_in_changes_between_members_as_percent_of_their_mean_size": 5.0}, "PBEsol against r²SCAN+rVV10": {"on_each_member's_sign": {"agree": 2, "disagree": 0}, "on_each_pair's_order": {"agree": 1, "disagree": 0}, "mean_difference": 0.95, "mean_absolute_difference_as_percent_of_the_mean_size": 1.8, "mean_absolute_difference_in_changes_between_members_as_percent_of_their_mean_size": 8.8}, "LDA against r²SCAN+rVV10": {"on_each_member's_sign": {"agree": 2, "disagree": 0}, "on_each_pair's_order": {"agree": 1, "disagree": 0}, "mean_difference": 3.35, "mean_absolute_difference_as_percent_of_the_mean_size": 6.5, "mean_absolute_difference_in_changes_between_members_as_percent_of_their_mean_size": 3.7}}}, {"quantity": "the polarisation that reverses across the cation planes, in μC/cm²", "methods_and_checks": ["DFT, from structures that the learned potential PET-MAD proposed. Each semilocal functional has its own relaxations, and any other method is a single point on those of r²SCAN+rVV10. The nearest checks against measurements follow, for r²SCAN+rVV10. The polarisation by the tetragonal route, against spontaneous ones inferred from Y-doped HfO2 films: 12% off on 3 values (mark 20%). This met our marks. That polarisation, against √3 times the remanent one of (111) HfO2 films with Ce, Y or Zr: 2.1 times as large on 5 values (mark 20%); the changes are 46% off; 2 of 2 go the right way. This missed our marks. A remanent value counts only the part of a film that is polar and switches."], "members": [{"member": "n = 0 (Hf16Zr16O62)", "r²SCAN+rVV10": 65.5, "r²SCAN": 67.0, "PBEsol": 65.1, "LDA": 64.6}, {"member": "n = 1 (Zr16Hf15GeO62)", "r²SCAN+rVV10": 66.7, "r²SCAN": 68.3, "PBEsol": 66.2, "LDA": 65.4}, {"member": "n = 2 (Hf15Zr15Ge2O62)", "r²SCAN+rVV10": 71.9, "r²SCAN": 73.6, "PBEsol": 70.6, "LDA": 70.1}], "agreement": {"margin": 0.3, "all methods": {"on_each_member's_sign": {"agree": 3, "disagree": 0}, "on_each_pair's_order": {"agree": 3, "disagree": 0}}, "r²SCAN against r²SCAN+rVV10": {"on_each_member's_sign": {"agree": 3, "disagree": 0}, "on_each_pair's_order": {"agree": 3, "disagree": 0}, "mean_difference": 1.6, "mean_absolute_difference_as_percent_of_the_mean_size": 2.4, "mean_absolute_difference_in_changes_between_members_as_percent_of_their_mean_size": 3.1}, "PBEsol against r²SCAN+rVV10": {"on_each_member's_sign": {"agree": 3, "disagree": 0}, "on_each_pair's_order": {"agree": 3, "disagree": 0}, "mean_difference": -0.733, "mean_absolute_difference_as_percent_of_the_mean_size": 1.1, "mean_absolute_difference_in_changes_between_members_as_percent_of_their_mean_size": 14.1}, "LDA against r²SCAN+rVV10": {"on_each_member's_sign": {"agree": 3, "disagree": 0}, "on_each_pair's_order": {"agree": 3, "disagree": 0}, "mean_difference": -1.33, "mean_absolute_difference_as_percent_of_the_mean_size": 2.0, "mean_absolute_difference_in_changes_between_members_as_percent_of_their_mean_size": 14.1}}}]}